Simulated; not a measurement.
{"formula": "Ti2Rh", "space_group": "I4/mmm", "property": "lattice thermal conductivity", "of": {"temperature_K": 600}, "method": {"name": "the phonons' Boltzmann equation with three-phonon, four-phonon and isotope scattering but none by electrons, and wave-like tunnelling between branches, on forces from r²SCAN", "program": "The DFT code, phono3py 4.13 and FourPhonon 1.3, with our own scripts for the force constants", "known_error": "In our test on six metals, against the lattice's part in published calculations that have the electrons' scattering, three came within 15% and three were about 2 to 4 times too high, and four carbides and nitrides that we checked for their high values were 4 to 9 times too high."}, "notes": ["The conductivity is a mean over directions, for the perfect lattice as it is at 0 K, whether or not that survives to this temperature.", "The force constants were fitted to the forces in 88 randomly displaced supercells, without the long-range forces of Born charges, which need a gap.", "In r²SCAN the crystal has no gap, or one of under 0.1 eV. Heat that electrons carry, which is most of a good metal's, is left out, and so is their scattering of phonons. In our test, InAs, InSb and black phosphorus, whose calculated gaps are under 0.1 eV, came within 13% of their measured conductivities. Cu, TiC and θ-TaN came within 15% of the lattice's part in published calculations that have that scattering, but W was 4 times as high. Al was about 2 to 3.5 times as high as published even without it.", "The strongest bonds set the cubic forces' share, which says little of a loosely held atom.", "The carriers' medians are weighted by the heat that each mode carries, and that of the free path needn't be the product of the other two. These medians follow whichever modes still carry the heat, so more scattering can raise them.", "Branches are counted from the lowest at each wavevector.", "The phonons' mesh has 6,174 wavevectors, and a listed mode's share of the heat is that of all its equivalent wavevectors together. The modes nearest Γ also stand for the longer waves that the mesh misses, so their shares, and those of the lowest frequencies, depend on the mesh.", "Tunnelling between branches is in the conductivity, and is left out of the shares of the heat and of the medians. Tunnelling isn't calculated again for any figure in grains, with one isotope or without four-phonon scattering.", "The grains' walls are taken to scatter every phonon.", "The heat capacity and the diffusivity too are the vibrations' alone.", "The supercells' electrons are smeared by 0.2 eV, which weakens any anomaly that comes from the Fermi surface.", "Wavevectors q are in the reciprocal axes of the conventional cell."], "values": {"conductivity_W_per_m_K": 14, "conductivity_by_axis_W_per_m_K": {"a": 16, "b": 16, "c": 8.9}, "isotopically_pure_conductivity_W_per_m_K": 15, "conductivity_in_100_nm_grains_W_per_m_K": 11, "lattice_thermal_diffusivity_mm2_per_s": 5.2, "isochoric_heat_capacity_MJ_per_m3_K": 2.66, "heat_carriers": {"median_free_path_nm": 15, "median_speed_km_per_s": 2.6, "median_lifetime_ps": 5.7, "percent_of_heat_capacity_that_carries_half_the_heat": 7.7}, "frequency_below_which_heat_is_carried_cm-1": {"50%": 127, "90%": 244}, "percent_of_heat_by_frequency_cm-1": {"0 to 50": 16, "50 to 100": 21, "100 to 150": 23, "150 to 200": 13, "200 to 250": 19, "250 to 300": 6, "over 300": 2}, "percent_of_heat_by_branch": {"1": 21, "2": 22, "3": 19, "4": 10, "5": 10, "6": 10, "7 to 9": 8}, "modes_that_carry_the_most_heat": [{"branch": 3, "at": "q = (1/21, 0, 0)", "equivalent_wavevectors": 4, "frequency_cm-1": 33, "speed_km_per_s": 6.2, "lifetime_ps": 62, "percent_of_heat": 2.1}, {"branch": 3, "at": "q = (0, 0, 1/7)", "equivalent_wavevectors": 2, "frequency_cm-1": 28, "speed_km_per_s": 5.8, "lifetime_ps": 140, "percent_of_heat": 1.8}, {"branch": 3, "at": "q = (1/21, 0, 1/7)", "equivalent_wavevectors": 8, "frequency_cm-1": 45, "speed_km_per_s": 6.2, "lifetime_ps": 30, "percent_of_heat": 1.6}, {"branch": 1, "at": "q = (1/21, 0, 1/7)", "equivalent_wavevectors": 8, "frequency_cm-1": 23, "speed_km_per_s": 3.1, "lifetime_ps": 67, "percent_of_heat": 1.0}, {"branch": 1, "at": "q = (1/21, 0, 0)", "equivalent_wavevectors": 4, "frequency_cm-1": 17, "speed_km_per_s": 3.3, "lifetime_ps": 100, "percent_of_heat": 0.9}, {"branch": 3, "at": "q = (1/21, 1/21, 1/7)", "equivalent_wavevectors": 8, "frequency_cm-1": 55, "speed_km_per_s": 5.9, "lifetime_ps": 18, "percent_of_heat": 0.8}, {"branch": 2, "at": "q = (1/21, 0, 1/7)", "equivalent_wavevectors": 8, "frequency_cm-1": 25, "speed_km_per_s": 3.5, "lifetime_ps": 45, "percent_of_heat": 0.8}, {"branch": 2, "at": "q = (1/21, 0, 0)", "equivalent_wavevectors": 4, "frequency_cm-1": 18, "speed_km_per_s": 3.6, "lifetime_ps": 62, "percent_of_heat": 0.7}], "heat_capacity_weighted_anharmonic_linewidth_percent_of_frequency": 0.66, "cubic_forces_at_classical_thermal_displacements_percent_of_harmonic": 14, "four_phonon_percent_of_heat_carrying_phonons_scattering": 9, "tunnelling_percent_of_conductivity": 1}, "structure": {"cell": {"a": 3.049, "c": 9.808}, "sites": [["Ti", "4e", 0, 0, 0.3384], ["Rh", "2a", 0, 0, 0]], "relaxed_in": "r²SCAN", "starting_structure": "a calculated one from the Materials Project"}, "ground_state": {"method": "r²SCAN", "program": "dft", "energy_above_hull_meV_per_atom": 0, "magnetic_order": "none"}, "notes_on_the_results": {"notes": ["The conductivity would be 13% higher without four-phonon scattering, and 7% lower in the relaxation-time approximation.", "Our own correction for the longest sound waves, which phono3py's mesh samples poorly, gives 5% of the conductivity.", "A separate calculation of its harmonic spectrum, by frozen waves, found no imaginary mode at its own wavevectors."]}, "run_times": {"this_property": ["Drawing of randomly displaced supercells: 1 s on 4 vCPUs (AMD EPYC).", "r²SCAN single point, 86 runs: from 12 s (21 atoms, 60 k-points) to 2.2 min (30 atoms, 100 k-points) on 16 vCPUs, summing to 46 min.", "r²SCAN single point, 6 runs (18 atoms, 60 k-points): 26 to 55 s each on 4 vCPUs, summing to 3.6 min.", "phono3py and FourPhonon, phonon Boltzmann transport with three-phonon scattering and randomly sampled four-phonon processes, after a fit of force constants to given forces (3 atoms, 6,174 three-phonon q-points): 4.5 min on 16 vCPUs (AMD EPYC).", "Together these used 14 vCPU-hours."]}}